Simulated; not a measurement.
{"formula": "InSn3Te4", "space_group": "P4/mmm", "property": "Mössbauer parameters", "of": {"nucleus": "119Sn"}, "method": {"name": "r²SCAN+rVV10", "program": "dft", "known_error": "In our tests its isomer shifts missed 27 measured ones by 0.12 mm/s on average, and its splittings were typically a quarter off, and too large for tin(II)."}, "notes": ["The parameters are for atoms at rest. Velocities are for the γ ray of 23.87 keV. The splitting has the sign of eQVzz, for the excited level's tabulated quadrupole moment Q of −132 mb (Stone, IAEA, INDC(NDS)-0833, 2021). A site's number counts its element's sites in the structure's order.", "The isomer shift is against CaSnO₃ or SnO₂, from the density at the nucleus by a straight line that is fitted to the measured shifts of 27 sites. How well it ranks similar crystals hasn't been tested.", "Spin–orbit coupling is left out, which can move the gradients at and beside In, Sn and Te. In our tests it moved some heavy elements' by next to nothing, and Bi's in Bi₂Se₃ by over half."], "values": {"sites": {"Sn1": {"isomer_shift_mm_per_s": 3.48, "quadrupole_splitting_mm_per_s": null}, "Sn2": {"isomer_shift_mm_per_s": 3.44, "quadrupole_splitting_mm_per_s": -0.08, "Vzz_1e21_V_per_m2": 0.95, "asymmetry": 0, "Vzz_axis": "along c (towards a neighbouring Te)"}}, "mean_isomer_shift_mm_per_s": 3.45}, "structure": {"cell": {"a": 4.441, "c": 12.666}, "sites": [["In", "1a", 0, 0, 0], ["Sn", "1b", 0, 0, 0.5], ["Sn", "2h", 0.5, 0.5, 0.2505], ["Te", "1c", 0.5, 0.5, 0], ["Te", "1d", 0.5, 0.5, 0.5], ["Te", "2g", 0, 0, 0.2495]], "relaxed_in": "r²SCAN+rVV10", "starting_structure": "a calculated one from the Alexandria database"}, "ground_state": {"method": "r²SCAN+rVV10", "program": "dft", "energy_above_hull_meV_per_atom": 20, "magnetic_order": "none"}, "notes_on_the_results": {"notes": ["At Sn1 the calculation gives a quadrupole splitting of 0.00 mm/s, from Vzz = −0.014 along c (towards a neighbouring Te) and η = 0 (a coarser mesh of k-points changes it by 0.01 mm/s), with Vzz in 10²¹ V/m². The mesh changes the quadrupole splitting by more than its size, so it isn't given as a value.", "At Sn2, a coarser mesh of k-points changes the quadrupole splitting by 0.01 mm/s.", "By Löwdin's projections, Sn1's valence shell holds 1.87 s and 1.98 p electrons, of which the p orbital along the axis of Vzz holds 0.66 electrons, and the two across it 0.66 each on average; Sn2's valence shell holds 1.86 s and 1.98 p electrons, of which the p orbital along the axis of Vzz holds 0.65 electrons, and the two across it 0.66 each on average. These counts move charge from anions to cations, so they compare only between sites with like neighbours, and to about 0.03 electron. In our tests an imbalance of under 0.2 electron followed the gradient poorly. In a few test crystals an s electron was worth about +3.6 mm/s of shift, and a p electron −0.4."]}, "run_times": {"this_property": ["r²SCAN+rVV10 single point with electric field gradients, 2 runs (8 atoms): 11 s (768 k-points) and 14 s (1,568 k-points) on 16 vCPUs (AMD EPYC).", "r²SCAN+rVV10 single point (8 atoms, 384 k-points): 28 s on 4 vCPUs (AMD EPYC).", "Together these used 8.5 vCPU-minutes."]}}